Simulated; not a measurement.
{"formula": "Tl4SrMn3F12", "space_group": "Im-3m", "property": "relaxed structure and formation energy", "method": {"name": "r²SCAN+U (U = 1.7 eV on Mn)", "program": "our DFT code", "known_error": "On oxides and halides with a U in our tests, it missed measured formation enthalpies by 0.03 eV per atom and volumes by 1% on average."}, "notes": ["A learned potential took the relaxation's first steps, and DFT finished it. No distortion of lower symmetry was looked for, except any that an order of spins or orbitals brings, so the crystal may be unstable against one.", "The values with spin–orbit coupling rest on a further run, with no atom moved and the spins started along c. All the others leave it out. In our tests on six compounds, our DFT code and VASP differed by 0.01 eV per atom on average in the coupling's effect on the formation energy.", "The hull is built from a list of measured and predicted phases of these elements, in the same method. Most of those were relaxed by a learned potential and then loosely by DFT, which in a few left the potential's cell as it was.", "The energies of the metals with a U, and of O₂, F₂ and Cl₂, each have a shift that is fitted to measured formation enthalpies.", "In our tests on fluorides of Cr and Co, the method favoured the metal's higher valence by about 0.2 eV per metal atom, which bears on the energy above the hull.", "A label such as F1 counts that element's sites, in the structure's order.", "Our list of phases has no other structure of this formula, so none was compared.", "In our tests on five chlorides and bromides, the gap in r²SCAN with a U was up to 1.5 eV too narrow. We have tested no fluoride, whose gap may be several eV too narrow.", "With spin–orbit coupling a gap in r²SCAN+U is usually too narrow, so it needn't be nearer the real one than the gap without.", "r²SCAN+U can choose the wrong magnetic order, or give one to a crystal that really has none."], "caution": "Some of these results are doubtful; see the notes after them.", "structure": {"cell": {"a": 8.719}, "sites": [["Tl", "8c", 0.25, 0.25, 0.25], ["Sr", "2a", 0, 0, 0], ["Mn", "6b", 0, 0.5, 0.5], ["F", "12d", 0.25, 0, 0.5], ["F", "12e", 0.2666, 0, 0]], "relaxed_in": "r²SCAN+U (U = 1.7 eV on Mn)", "before_relaxation": {"source": "a calculated one from the Alexandria database", "space_group": "Im-3m", "cell": {"a": 8.854}, "sites": [["Tl", "8c", 0.25, 0.25, 0.25], ["Sr", "2a", 0, 0, 0], ["Mn", "6b", 0, 0.5, 0.5], ["F", "12d", 0.25, 0, 0.5], ["F", "12e", 0.266, 0, 0]]}}, "values": {"formation_energy_eV_per_atom": -2.719, "energy_above_hull_meV_per_atom": 44, "band_gap_eV": 2.61, "density_g_per_cm3": 6.5, "volume_Å3_per_atom": 16.57, "magnetic_order": "antiferromagnetic", "kind_of_order_is_decided_in_this_method": true, "net_moment_μB_per_formula_unit": 0.0, "formation_energy_with_spin_orbit_eV_per_atom": -2.678, "band_gap_with_spin_orbit_eV": 2.39, "dimensions_of_bonding": 3, "is_polar": false, "nearest_neighbours_Å": {"Mn–F": 2.04, "Sr–F": 2.32, "Tl–F": 3.08}, "neighbours": {"Tl": "12 F (6 at 3.08 and 6 at 3.09 Å) [TlF₁₂ cuboctahedron]", "Sr": "6 F at 2.32 Å [SrF₆ octahedron]", "Mn": "6 F (2 at 2.04 and 4 at 2.18 Å) [MnF₆ octahedron]", "F1": "2 Mn at 2.18 Å (180° apart) and 4 Tl at 3.08 Å", "F2": "1 Mn at 2.04 Å, 1 Sr at 2.32 Å and 4 Tl at 3.09 Å"}, "shortest_distances_of_other_pairs_Å": {"Tl–Sr": 3.78, "Tl–Mn": 3.78}, "lowest_mixture_of_other_formulas": [{"formula": "TlMnF3", "space_group": "Pm-3m", "share_of_atoms": 0.75, "formation_energy_eV_per_atom": -2.581, "structure_is_from": "the Materials Project"}, {"formula": "SrF2", "space_group": "Fm-3m", "share_of_atoms": 0.15, "formation_energy_eV_per_atom": -4.254, "structure_is_from": "the Materials Project"}, {"formula": "TlF", "space_group": "Pbcm", "share_of_atoms": 0.1, "formation_energy_eV_per_atom": -1.893, "structure_is_from": "the Materials Project"}], "energy_above_that_mixture_meV_per_atom": 44}, "notes_on_the_results": {"notes": ["The formation energy is relative to hcp Tl, fcc Sr (ferromagnetic in r²SCAN+U, unlike the real metal; the moments lower it by about 8 meV per atom), Mn's fitted energy and F₂'s fitted energy.", "Occupations of the d shells' natural orbitals, out of 1 for each spin, with U = 1.7 eV on Mn: Mn, majority 1.00 × 3, 0.99 × 2 and minority 0.08, 0.06, 0.03 × 2, 0.02.", "Whether the band gap is direct is left open, since the calculated cell is nearly 8 copies of a smaller one, whose bands it folds together.", "Its band edges weren't searched for again with spin–orbit coupling, so its gap with that may be too wide."]}, "run_times": {"relaxation_and_ground_state": ["The learned potential PET-OMat, first guess at the structure, which DFT may not use (20 atoms): 9 s on 4 vCPUs (AMD EPYC).", "Our DFT code, r²SCAN+U single point, 9 runs (spin-polarised): from 17 s (20 atoms, 3×3×3 k-mesh, light settings) to 99 s (20 atoms, 108 k-points) on 4 vCPUs, summing to 7.6 min.", "Our DFT code, r²SCAN+U single point (40 atoms, 54 k-points, spin-polarised): 29 s on 16 vCPUs (AMD EPYC).", "Our DFT code, r²SCAN+U relaxation (20 atoms, 3×3×3 k-mesh, spin-polarised, 5 steps): 69 s on 4 vCPUs (Intel Xeon).", "Our DFT code, r²SCAN+U single point with band energies, 2 runs (40 atoms, 54 k-points, spin-polarised): 51 s (bands at 16 k-points) and 82 s (bands at 26 k-points) on 16 vCPUs (AMD EPYC).", "Our DFT code, r²SCAN+U+SOC single point with band energies (40 atoms, 3×3×3 k-mesh, bands at 9 k-points): 7.2 min on 16 vCPUs (Intel Xeon).", "Together these used 3.2 vCPU-hours."]}}